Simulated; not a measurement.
{"formula": "CsAlTe3", "space_group": "P2_1/c", "property": "band gap", "method": {"name": "HSE06, without phonons or spin–orbit coupling, but for the values that name the coupling", "program": "dft", "known_error": "In our tests on 150 semiconductors to which it gave 1 to 4 eV, HSE06 missed the measured gap by 0.3 eV on average, and was up to about 1 eV too narrow in ionic ones."}, "notes": ["HSE06's band edges were sought on its k-mesh, at points where the ground state's bands lie at or near their edges, and where its own levels pointed to a narrower gap. So a place that symmetry doesn't fix is usually taken from those bands, and is only rough.", "The change that spin–orbit coupling makes to the gap is from HSE06 made self-consistent with it.", "In our tests on 16 gaps under 4 eV, HSE06 with the coupling was 0.2 eV narrower than measured on average, and it can be 1 eV narrower in an ionic crystal.", "Coordinates of k are in the reciprocal axes of the conventional cell."], "values": {"band_gap_eV": 2.04, "gap_type": "indirect", "valence_top_at": "Γ", "conduction_bottom_at": "zone-boundary point k = (0.5, 0, 0)", "least_direct_gap_eV": 2.23, "least_direct_gap_at": "near k = (0.02, 0, 0.2)", "band_gap_with_spin_orbit_eV": 1.99, "least_direct_gap_with_spin_orbit_eV": 2.15}, "structure": {"cell": {"a": 8.08, "b": 13.905, "c": 7.183, "beta": 103.12}, "sites": [["Cs", "4e", 0.2392, 0.0794, 0.2067], ["Al", "4e", 0.3246, 0.7263, 0.3483], ["Te", "4e", 0.044, 0.6789, 0.8547], ["Te", "4e", 0.2248, 0.5687, 0.1546], ["Te", "4e", 0.49, 0.1676, 0.8261]], "relaxed_in": "r²SCAN+rVV10", "starting_structure": "a calculated one from the Materials Project"}, "ground_state": {"method": "r²SCAN+rVV10", "program": "dft", "energy_above_hull_meV_per_atom": 8, "band_gap_eV": 1.52, "band_gap_with_spin_orbit_eV": 1.48, "magnetic_order": "none"}, "run_times": {"this_property": ["HSE06 single point with band energies (20 atoms, 12 k-points, bands at 7 k-points): 51 s on 32 vCPUs (AMD EPYC).", "HSE06 single point with band energies (20 atoms, 6 k-points, bands at 2 k-points): 43 s on 16 vCPUs (AMD EPYC).", "HSE06+SOC single point with band energies (20 atoms, 6 k-points, bands at 2 k-points): 3.0 min on 32 vCPUs (AMD EPYC).", "Together these used 2.3 vCPU-hours."]}}